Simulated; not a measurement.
{"what": "the Si 2p and O 1s XPS lines at a defect", "defect": "a dangling bond on Si, backed by three Si (a centre of the Pb family)", "place": "0.8 Å into the Si from interface 2, Si(111) under SiO₂", "stack": "SiO₂ on Si(111)", "series": ["XPS lines: the dangling bonds of one stack, in a stack of SiO₂ on Si(111)"], "model": "The clean cell has 273 atoms and is 11.5 × 13.3 Å in the plane. It repeats 18 Å of Si and 12 Å of amorphous SiO₂, with no vacuum. In the plane the Si has r²SCAN's lattice constant (a = 5.444 Å). The film is one small, fully bonded network of about 2.3 g/cm³, which stands in for the glass. The channel's atoms with one, two and three bonds to O number 10, 1 and 0 at interface 1, and 10, 0 and 0 at interface 2. The cell is one of 48 networks that were annealed by switching bonds under a model of springs, with six H atoms on chosen sorts of site. The learned potential PET-MAD relaxed the lowest, and r²SCAN chose among eight for a low energy, a clean gap, a small field in the channel and a usual density. The cell was aged until 47 anneals and pushes with PET-MAD proposed nothing that r²SCAN put 0.01 eV lower. r²SCAN then relaxed its atoms and its period. A real interface has many local structures, and this is only one.", "method": "XPS binding energies by ΔSCF in VASP 6.6.1, with plane waves to 420 eV and PAW potentials, in the screened hybrid HSE06, the meta-GGA r²SCAN and the GGA PBEsol, each self-consistent. A binding energy is the total energy with one core electron taken from one atom, less the ground state's, with the atoms held. The valence electrons relax about the hole. The hole is spherical and has no spin, and the other core electrons are frozen, so there are no multiplets, spin–orbit splittings, satellites or widths. The structures were relaxed beforehand in our DFT code's HSE06. The runs have the one k-point (¼, ¼, ¼). The electron leaves the cell, and the hole's periodic images are removed by this study's own solution of Komsa and Pasquarello's model, with the layers' calculated optical permittivities. That leaves a lone hole at its nearest interface, with the thick layer on each side going on for ever, and with any layer of under 8.5 Å between them as it is. No layer has free carriers. The defect has the lowest form that a search found near its site, from starts that were built by rule or proposed by learned potentials. It's named as it was built, and its bonds show what it became. Only a few of the added and near atoms have a hole. Most near ones were picked for a bond to an added atom or for the largest change of their potential in our DFT code, so they aren't typical. Each charge has the spin that a search for lower electronic states found in our DFT code, and keeps it with the hole. Of the charges that stayed at the defect, those given are up to three that HSE06 has lowest as the Fermi level crosses the gap of Si, with the one at its top, and the neutral one of a bare O vacancy. None under −4 was tried, and those over +4 only for some impurities and added protons. The defect's own images are removed by that model too, with static permittivities, and its cell is lined up with the clean stack at the far atoms. The PAW files are H, O and Si_GW. VASP's warning from BRMIX comes once, as a charged cell's run starts from neutral atoms' densities, and is harmless there. Where mixing didn't settle, a run went on by direct minimisation, and any error from FEXCP is that first try's.", "known_errors": "Against measurements, this study's HSE06 values (r²SCAN's at metals) were off on average by 0.32 eV (28.4%) in 55 shifts of atoms at interfaces or defects (with the right sign in 50 of the 51 of 0.3 eV or more), 0.33 eV (12.1%) in 16 shifts between layers (with the right sign in 16 of the 16 of 0.3 eV or more) and 0.42 eV (42% of a typical shift of 1 eV) in 38 lines counted from another element's or from a metal's Fermi level. Our marks are 25% with nine right signs in ten for each of the first two groups, and 0.5 eV for the third. By those, the first misses. Without GeO₂'s values, whose miss led us to change Ge's PAW file, the first group was 0.29 eV (26.6%) off, and the first misses. 49 more measured values have no calculated one. A measured peak's assignment to a bonding is itself often inferred, and some were measured on another shell, as Ga's and Ge's 3d. Of the shifts in the first two groups, Si's 36 were 0.20 eV (10.8%) off; O's 12 were 0.50 eV (32.1%) off. As a test of the frozen core, HSE06's shifts between gas molecules were set against all-electron ΔSCF in PySCF: Si 2p was, on average over 5 shifts, 0.26 eV (12%) too large; O 1s was, on average over 15 shifts, 0.02 eV (1%) off. In r²SCAN, a cell of twice the area moved six shifts in three clean stacks by up to 0.04 eV (4% of a shift of 1 eV), and a 4 × 4 mesh of k-points by up to 0.01. A shift between two layers includes this model's interface dipole. Its error can only be judged from the band offsets, which have the functional's own error too. In our DFT code's HSE06 its barrier for holes from Si into amorphous SiO₂, as a mean over its interfaces, is 0.90 eV (20%) under the median of 4 laboratories' measurements. Over this study's defects the size checks average 0.02, 0.03 and 0.07 eV at charges 0, ±1 and ±2 (about 9, 3 and 6% of the initial-state changes), though far-reaching forms have none. At ±3 and ±4, where few have one, the correction for the defect's images averages 0.4 eV (25%). No higher charge has one, so those are the least sure. ", "notes": ["An unpaired electron splits the lines of the atoms that it lies on, and the values are of the mean.", "No value is given where it wasn't run, as r²SCAN's hole had drawn electrons into an empty level. That is so in HSE06 for Si9 in charge +1 and Si9 in charge 0.", "No value is given where the hole pulls an empty level under the filled ones, and draws electrons into it, which sudden photoemission need not do. That is so in r²SCAN and PBEsol for Si9 in charge +1 and Si9 in charge 0, and in PBEsol for O226 in charge +1.", "A hole and its periodic images can pull an empty level under the filled ones, and the lowest state then has electrons in that level, which sudden photoemission need not put there. Where that happened or was likely, or the run didn't settle, the value is instead that of the state which direct minimisation reaches from the ground state's orbitals, with no empty bands, of which VASP warns. That is so in r²SCAN for O226 in charge +1."], "conventions": "A shift is positive where the binding energy is higher, and counts from a layer's mean line in the clean stack: Si 2p from that of the Si and O 1s from that of the amorphous SiO₂. A mean line is that of the layer's regular inner atoms, with their mean initial state and the mean screening of up to three of them. A shift's initial-state part is that of the core's Kohn–Sham level in the ground state, and its final-state part is the rest, which comes from how the hole is screened. Each binding energy is calculated as a difference from the same line in a gas, and put on an absolute scale by the measured Si 2p at 107.3 eV in SiH₄ (as given in Ozaki, arXiv:1607.05544, 2016) and O 1s at 539.9 eV in H₂O (as given in Huang, J. Chem. Theory Comput., 20, 7990, 2024). A shift uses no measured value. The valence edge of Si is its bulk's, at the layer's middle in the clean stack, in each functional's own bands, and a crystal's includes spin–orbit coupling. Its distance from this cell's last filled level is our DFT code's, with r²SCAN's for PBEsol. A measurement from the Fermi level is higher by that level's height over the edge. An IAO charge is an atom's charge in our DFT code's intrinsic atomic orbitals, in HSE06, without the hole. Atoms keep their numbers in the clean stack. A depth counts from the plane that divides two layers, which an interface's own atoms can lie on either side of. Both interfaces are Si(111) under SiO₂. Added atoms follow the last. A change is an atom's binding energy with the defect, less its own in the clean stack. Places in Å count from the defect's centre, with z across the layers. A size check is what a cell of twice the area, relaxed again, would add to a line's initial-state part, going by the potential at that atom in our DFT code's HSE06. The values don't include it.", "mean_lines_of_the_clean_stack": [{"line": "Si 2p", "layer": "Si", "inner_atoms": 96, "of_which_a_hole_counts_in_the_mean": 1, "shift_eV": "the zero", "Si 2p binding energy from the valence edge of Si, eV": {"HSE06": 99.15, "r²SCAN": 99.3, "PBEsol": 99.62}, "standard_deviation_of_their_initial_state_shifts_in_PBEsol_eV": 0.06, "slope_of_the_layer's_initial_state_shifts_along_z_in_PBEsol_eV_per_nm": 0.0, "part of the line that is screening by the other layers, in the continuum model, eV": 0.03}, {"line": "Si 2p", "layer": "amorphous SiO₂", "inner_atoms": 20, "of_which_a_hole_counts_in_the_mean": 3, "shift_eV": {"HSE06": 3.85, "r²SCAN": 3.96, "PBEsol": 3.58}, "Si 2p binding energy from the valence edge of Si, eV": {"HSE06": 103.0, "r²SCAN": 103.26, "PBEsol": 103.21}, "standard_deviation_of_their_initial_state_shifts_in_PBEsol_eV": 0.15, "slope_of_the_layer's_initial_state_shifts_along_z_in_PBEsol_eV_per_nm": 0.16, "part of the line that is screening by the other layers, in the continuum model, eV": -0.21}, {"line": "O 1s", "layer": "amorphous SiO₂", "inner_atoms": 45, "of_which_a_hole_counts_in_the_mean": 3, "shift_eV": "the zero", "O 1s binding energy from the valence edge of Si, eV": {"HSE06": 532.16, "r²SCAN": 532.48, "PBEsol": 532.66}, "standard_deviation_of_their_initial_state_shifts_in_PBEsol_eV": 0.13, "slope_of_the_layer's_initial_state_shifts_along_z_in_PBEsol_eV_per_nm": 0.16, "part of the line that is screening by the other layers, in the continuum model, eV": -0.2}], "the_same_atoms_in_the_clean_stack": [{"atom": "Si9", "place": "0.7 Å into the Si from interface 2", "bonds_angstrom": {"H148": 1.492, "Si17": 2.346, "Si20": 2.351, "Si19": 2.354}, "iao_charge": 0.1, "Si 2p shift, eV": {"HSE06": 0.08, "r²SCAN": 0.1, "PBEsol": 0.03}, "parts_of_PBEsol's_shift_eV": {"initial_state": -0.23, "final_state": 0.26}}, {"atom": "O226", "place": "0.9 Å into the amorphous SiO₂ from interface 2", "bonds_angstrom": {"Si185": 1.605, "Si10": 1.652}, "bond_angles_degrees": [151], "iao_charge": -0.9, "O 1s shift, eV": {"HSE06": -0.9, "r²SCAN": -0.91, "PBEsol": -0.91}, "parts_of_PBEsol's_shift_eV": {"initial_state": 0.13, "final_state": -1.04}}], "with_the_defect": [{"charge": "+1", "net_spin_moment_mu_B": 0, "Fermi levels at which our DFT code's HSE06 has it lowest of the charges that stayed at the defect, in eV over the valence edge of Si where that layer comes nearest, in a gap of 1.13 eV": [0.0, 0.09], "place": "1.2 Å into the Si from interface 2", "atoms_with_a_hole": [{"atom": "Si9", "which": "0.0 Å from the defect's centre", "place": "1.2 Å into the Si from interface 2", "bonds_angstrom": {"Si17": 2.312, "Si20": 2.314, "Si19": 2.315}, "bond_angles_degrees": [116, 119, 120], "iao_charge": 0.27, "size_check_eV": 0.0}, {"atom": "O226", "which": "4.1 Å from the defect's centre", "place": "0.9 Å into the amorphous SiO₂ from interface 2", "bonds_angstrom": {"Si185": 1.612, "Si10": 1.643}, "bond_angles_degrees": [151], "iao_charge": -0.9, "O 1s shift, eV": {"HSE06": -0.56, "r²SCAN": -0.62}, "change_eV": {"HSE06": 0.34, "r²SCAN": 0.29}, "size_check_eV": 0.0}], "near_atoms_angstrom": {"Si9": [0.0, 0.0, 0.0], "Si17": [1.97, -1.17, 0.32], "Si20": [-1.97, -1.19, 0.28], "Si19": [0.01, 2.3, 0.23], "Si31": [0.01, 2.2, 2.63], "Si32": [-1.91, -1.15, 2.66], "Si29": [1.94, -1.14, 2.69], "Si10": [3.77, 0.07, -0.55], "Si12": [-3.83, -0.01, -0.56], "Si3": [-1.81, -3.42, -0.5], "Si11": [1.91, -3.39, -0.5], "Si4": [-1.98, 3.34, -0.54], "Si1": [1.97, 3.45, -0.44], "Si41": [-1.93, 1.09, 3.4], "O226": [3.45, 0.32, -2.14], "Si48": [1.93, 1.09, 3.43], "Si40": [0.01, -2.29, 3.4]}, "PBEsol's initial-state changes of the near atoms' lines, with no hole, eV": {"Si9 2p": 1.35, "Si17 2p": 0.57, "Si20 2p": 0.58, "Si19 2p": 0.59, "Si31 2p": 0.47, "Si32 2p": 0.46, "Si29 2p": 0.45, "Si10 2p": 0.37, "Si12 2p": 0.37, "Si3 2p": 0.38, "Si11 2p": 0.38, "Si4 2p": 0.37, "Si1 2p": 0.38, "Si41 2p": 0.32, "O226 1s": 0.31, "Si48 2p": 0.32, "Si40 2p": 0.32}}, {"charge": "0", "net_spin_moment_mu_B": 1, "hirshfeld_spins_in_dft's_HSE06": {"Si9": 0.59}, "Fermi levels at which our DFT code's HSE06 has it lowest of the charges that stayed at the defect, in eV over the valence edge of Si where that layer comes nearest, in a gap of 1.13 eV": [0.1, 0.96], "place": "0.8 Å into the Si from interface 2", "atoms_with_a_hole": [{"atom": "Si9", "which": "0.0 Å from the defect's centre", "place": "0.8 Å into the Si from interface 2", "bonds_angstrom": {"Si17": 2.328, "Si20": 2.333, "Si19": 2.336}, "bond_angles_degrees": [110, 113, 113], "iao_charge": -0.01, "size_check_eV": 0.0}, {"atom": "O226", "which": "3.9 Å from the defect's centre", "place": "0.9 Å into the amorphous SiO₂ from interface 2", "bonds_angstrom": {"Si185": 1.605, "Si10": 1.651}, "bond_angles_degrees": [151], "iao_charge": -0.9, "O 1s shift, eV": {"HSE06": -0.91, "r²SCAN": -0.92, "PBEsol": -0.93}, "parts_of_PBEsol's_shift_eV": {"initial_state": 0.12, "final_state": -1.05}, "change_eV": {"HSE06": -0.01, "r²SCAN": -0.01, "PBEsol": -0.02}, "parts_of_PBEsol's_change_eV": {"initial_state": -0.01, "final_state": -0.01}, "size_check_eV": 0.0}], "near_atoms_angstrom": {"Si9": [0.0, 0.0, 0.0], "Si17": [1.91, -1.13, 0.7], "Si20": [-1.92, -1.15, 0.67], "Si19": [0.0, 2.25, 0.63], "Si31": [0.0, 2.22, 3.0], "Si10": [3.75, 0.06, -0.13], "Si32": [-1.93, -1.14, 3.03], "Si29": [1.93, -1.13, 3.05], "Si12": [-3.82, -0.02, -0.14], "Si3": [-1.82, -3.38, -0.09], "Si11": [1.9, -3.35, -0.08], "Si4": [-1.96, 3.34, -0.12], "O226": [3.48, 0.33, -1.73], "Si1": [1.93, 3.45, -0.03], "O262": [-3.68, 0.07, -1.79], "O234": [-1.59, -3.41, -1.72], "O204": [1.79, -3.35, -1.72]}, "PBEsol's initial-state changes of the near atoms' lines, with no hole, eV": {"Si9 2p": 0.15, "Si17 2p": 0.03, "Si20 2p": 0.03, "Si19 2p": 0.04, "Si31 2p": 0.01, "Si10 2p": 0.0, "Si32 2p": 0.01, "Si29 2p": 0.01, "Si12 2p": 0.0, "Si3 2p": 0.0, "Si11 2p": 0.0, "Si4 2p": 0.0, "O226 1s": -0.01, "Si1 2p": 0.01, "O262 1s": 0.0, "O234 1s": -0.01, "O204 1s": -0.01}}, {"charge": "−1", "net_spin_moment_mu_B": 0, "Fermi levels at which our DFT code's HSE06 has it lowest of the charges that stayed at the defect, in eV over the valence edge of Si where that layer comes nearest, in a gap of 1.13 eV": [0.96, 1.13], "place": "0.3 Å into the Si from interface 2", "atoms_with_a_hole": [{"atom": "Si9", "which": "0.0 Å from the defect's centre", "place": "0.3 Å into the Si from interface 2", "bonds_angstrom": {"Si17": 2.365, "Si20": 2.375, "Si19": 2.376}, "bond_angles_degrees": [98, 100, 101], "iao_charge": -0.27, "Si 2p shift, eV": {"HSE06": -1.46, "r²SCAN": -1.42, "PBEsol": -1.28}, "parts_of_PBEsol's_shift_eV": {"initial_state": -1.3, "final_state": 0.02}, "change_eV": {"HSE06": -1.53, "r²SCAN": -1.52, "PBEsol": -1.31}, "parts_of_PBEsol's_change_eV": {"initial_state": -1.07, "final_state": -0.24}, "size_check_eV": 0.01}, {"atom": "O226", "which": "3.7 Å from the defect's centre", "place": "0.9 Å into the amorphous SiO₂ from interface 2", "bonds_angstrom": {"Si185": 1.599, "Si10": 1.659}, "bond_angles_degrees": [150], "iao_charge": -0.9, "O 1s shift, eV": {"HSE06": -1.34, "r²SCAN": -1.33, "PBEsol": -1.28}, "parts_of_PBEsol's_shift_eV": {"initial_state": -0.24, "final_state": -1.04}, "change_eV": {"HSE06": -0.44, "r²SCAN": -0.42, "PBEsol": -0.37}, "parts_of_PBEsol's_change_eV": {"initial_state": -0.37, "final_state": 0.0}, "size_check_eV": 0.0}], "near_atoms_angstrom": {"Si9": [0.0, 0.0, 0.0], "Si17": [1.78, -1.05, 1.14], "Si20": [-1.8, -1.07, 1.12], "Si19": [0.0, 2.12, 1.07], "Si10": [3.72, 0.05, 0.38], "O226": [3.52, 0.35, -1.24], "Si12": [-3.79, -0.03, 0.36], "Si3": [-1.82, -3.33, 0.42], "Si11": [1.89, -3.3, 0.42], "Si4": [-1.93, 3.32, 0.38], "O262": [-3.7, 0.08, -1.29], "Si1": [1.89, 3.43, 0.48], "O234": [-1.6, -3.41, -1.22], "O204": [1.78, -3.36, -1.22], "Si31": [-0.01, 2.22, 3.45], "Si32": [-1.92, -1.13, 3.47], "Si29": [1.92, -1.12, 3.49]}, "PBEsol's initial-state changes of the near atoms' lines, with no hole, eV": {"Si9 2p": -1.07, "Si17 2p": -0.5, "Si20 2p": -0.5, "Si19 2p": -0.51, "Si10 2p": -0.39, "O226 1s": -0.37, "Si12 2p": -0.39, "Si3 2p": -0.39, "Si11 2p": -0.4, "Si4 2p": -0.38, "O262 1s": -0.36, "Si1 2p": -0.38, "O234 1s": -0.36, "O204 1s": -0.36, "Si31 2p": -0.4, "Si32 2p": -0.4, "Si29 2p": -0.41}}], "agreement_of_the_functionals_on_the_changes": {"margin": 0.1, "all methods": {"on_each_atom's_sign": {"agree": 3, "disagree": 0, "too_close_to_tell": 1}, "on_each_pair's_order": {"agree": 6, "disagree": 0}}, "r²SCAN against HSE06": {"on_each_atom's_sign": {"agree": 3, "disagree": 0, "too_close_to_tell": 1}, "on_each_pair's_order": {"agree": 6, "disagree": 0}, "mean_difference": -0.005, "mean_absolute_difference_as_percent_of_the_mean_size": 3.4, "mean_absolute_difference_in_changes_between_atoms_as_percent_of_their_mean_size": 3.6}, "PBEsol against HSE06": {"on_each_atom's_sign": {"agree": 2, "disagree": 0, "too_close_to_tell": 1}, "on_each_pair's_order": {"agree": 3, "disagree": 0}, "mean_difference": 0.0933, "mean_absolute_difference_as_percent_of_the_mean_size": 15.2, "mean_absolute_difference_in_changes_between_atoms_as_percent_of_their_mean_size": 15.1}}, "median minutes for one hole on 32 CPUs, with each functional starting from the last one's orbitals": {"PBEsol": 5.6, "r²SCAN": 5.9, "HSE06": 20.7}, "run_times": ["single points of the ground state in VASP, in PBEsol, then r²SCAN, then HSE06, 4 runs (272 to 273 atoms): 3,111 to 7,358 s each on 32 vCPUs (AMD EPYC).", "single points with a core hole in VASP, in PBEsol, then r²SCAN, then HSE06, 13 runs (272 to 273 atoms): 1,346 to 3,680 s each on 32 vCPUs (AMD EPYC, Intel Xeon).", "single points with a core hole in VASP, in PBEsol, then r²SCAN, 2 runs (272 atoms): 1,133 to 1,981 s each on 32 vCPUs (AMD EPYC).", "single points with a core hole and no empty bands in VASP, from PBEsol's ground state, in PBEsol, then r²SCAN (272 atoms): 1,227 s on 32 vCPUs (Intel Xeon)."]}